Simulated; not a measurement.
{"formula": "PN2H", "space_group": "P2_12_12_1", "property": "spin–orbit splittings at the band edges", "method": {"name": "r²SCAN with spin–orbit coupling", "program": "dft", "known_error": "In our tests on 11 semiconductors with no atom heavier than tellurium, r²SCAN's split-off energies were typically 5% under the measured ones (in Carrier and Wei, arXiv:cond-mat/0403409), while its gaps are usually too narrow, and its spin splittings have had only one test against measurement (Sakano et al., arXiv:1205.3005)."}, "notes": ["The bands, and so the gap, were made self-consistent with spin–orbit coupling, with no atom moved.", "The remaining notes are on the crystal's structure and ground state.", "The gap in r²SCAN is typically 20 to 30% too narrow, by our tests."], "values": {"r²SCAN_gap_without_the_coupling_eV": 5.4, "r²SCAN_gap_with_the_coupling_eV": 5.4, "valence_top_at": "Γ", "conduction_bottom_at": "Γ", "valence_spin_splitting_meV": 0, "valence_spin_splitting_coefficient_α_eV_Å": "under 0.05", "conduction_spin_splitting_meV": 0, "conduction_spin_splitting_coefficient_α_eV_Å": "under 0.05"}, "structure": {"cell": {"a": 4.682, "b": 4.697, "c": 7.045}, "sites": [["P", "4a", 0.0191, 0.2395, 0.3849], ["N", "4a", 0.1473, 0.4827, 0.2359], ["N", "4a", 0.2134, 0.8986, 0.9894], ["H", "4a", 0.1467, 0.5492, 0.6944]], "relaxed_in": "r²SCAN", "starting_structure": "a calculated one from the Materials Project"}, "ground_state": {"method": "r²SCAN", "program": "dft", "energy_above_hull_meV_per_atom": 0, "magnetic_order": "none"}, "notes_on_the_results": {"notes": ["Without the coupling, neither edge is a threefold level that lies clear of the other bands, so no split-off energy is given.", "Spins at the valence edge: the band's two branches lie within 1 meV of each other. Near Γ they have no splitting that is linear in k, or one with a coefficient under 0.05 eV Å.", "Spins at the conduction edge: the band's two branches lie within 1 meV of each other. Near Γ they have no splitting that is linear in k, or one with a coefficient under 0.05 eV Å."]}, "run_times": {"this_property": ["r²SCAN+SOC single point with band energies (16 atoms, 72 k-points, with a search for the band edges over many further k-points): 20 s on 16 vCPUs (AMD EPYC)."]}}